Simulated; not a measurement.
{"step": "IrH(PF3)4* → IrH(PF3)3* + PF3*", "face": "IrSi(011)", "about": "Part of a network of reactions for the thermal atomic layer deposition of IrSi on itself. The slab was cut from the crystal at rev-vdW-DF2's lattice (a = 5.556, b = 3.295, c = 6.265 Å), and is 7.4 Å thick, with its lowest 50% of atoms held and Si outermost. In rev-vdW-DF2 it had the lowest surface energy, by only 1 to 3%, of 38 endings of 9 low-index faces that aren't polar, each in its smallest cell, at chemical potentials midway between those of the film's equilibria with its two neighbouring solids. In rev-vdW-DF2's tests of this slab with Cl, CO and an adatom, a finer k-mesh than the energies' moved an energy of adsorption by up to 0.03 eV (1.6%), and more held layers by 0.07 eV (4.1%), where the percentages are of those energies' mean size.", "method": "Plane-wave PAW DFT in our DFT code. rev-vdW-DF2 made the structures and vibrations, from starts that learned potentials proposed, and r²SCAN+rVV10, optB88-vdW and RPBE are single points on those structures. optB88-vdW is close kin to rev-vdW-DF2, so their agreement shows little, and RPBE has no dispersion, so it binds large fragments too weakly. A star marks what is adsorbed. Each fragment is alone in its cell on a clean face, where a film that grows is crowded and rough. Energies are electronic, with no zero-point energy unless they say so. The slab is Ir48Si48, with its lowest 48 atoms held, in a cell of 1.57 nm² by 27.5 Å, with a dipole correction. Its k-mesh is 2×2 shifted for structures and 2×2 shifted for energies, which are extrapolated from a Gaussian smearing of 0.2 eV. Each energy had a search for lower electronic states. rev-vdW-DF2's also tested for a magnet, and the other methods have spin only where it found one. Wavenumbers are with the slab held still, so by the reduced mass the stretch of a bond to one of its atoms is too low, by up to about half where that atom is much the lighter. Reactants and products are each at their lowest found, and apart, from runs that aren't among those timed here. For a metal complex that any cycle doses, a whole silane, H2, O2, O3 and N2O, that is only among the forms in which it lands from the gas. Free molecules and solids were relaxed in rev-vdW-DF2 too, in cells and meshes of their own, and each method has one cutoff for them and the slab. Atoms count as bonded within 1.22 times the sum of their covalent radii plus 0.1 Å, and hollows of different stacking aren't told apart.", "search": "The learned potential PET-MAD began 18 scans and 40 guesses with the bonds half made, and refined the lowest, which it also tried at 24 other places. Another learned potential climbed from 32 copies of the lowest tops. A second search began from a low pose of IrH(PF3)4* that DFT had relaxed, and DFT also tried pulling that apart. DFT tried 6 of the lowest paths, and a lower one may exist. Moves between sites and conformers are taken to be faster than the step. One calculator jumped between all these structures, which is the likely cause of any warning on its trajectory's energy.", "known_errors": ["Against 15 barriers of small molecules on Ru, Rh, Ir and NiAl, derived from measurements (three are those of functionals that match molecular beams, one of them RPBE), the mean absolute error was 0.41 eV (46% of the mean size) in rev-vdW-DF2, 0.50 (55%) in r²SCAN+rVV10, 0.35 (39%) in optB88-vdW and 0.16 (18%) in RPBE. On average rev-vdW-DF2 put the 7 from the gas 0.56 eV (77%) too low, the 5 splittings on the surface 0.29 eV (31%) too low and the 3 recombinations 0.28 eV (22%) too high. In rev-vdW-DF2, 29 differences between them of over 0.2 eV (0.87 on average) were 58% off, and 86% had the right sign. So rev-vdW-DF2 missed our pass mark (0.2 eV and 25%, with differences under 50% off and 85% right in sign). RPBE met it. Trends between faces are barely tested. No measured case had a halogen, a precursor or a large ligand, or was on Mo or a silicide.", "In all 26 whole reactions that were checked against tabulated enthalpies (of metal halides, carbonyls and RuO₄), all four methods put the way from the gaseous precursor to the film too far uphill, by a mean 1.6 to 1.9 eV a molecule (47% to 57% of the mean size). Their spread doesn't show this error, and how it's shared among the steps is unknown.", "A random 162 steps were searched again on PET-MAD alone, about three times as hard and from another seed. In rev-vdW-DF2 its top was over 0.1 eV lower (about 14% of a typical barrier) in 24, and that much higher in 11. Only 10 of the lower ones were converged saddles that lead to the products, and those were at most 0.5 eV lower.", "As a test of the program alone, VASP made r²SCAN+rVV10 single points on the same structures for 1099 steps of smaller fragments without spin. Its barriers differed from our DFT code's by a mean 0.004 eV (0.6% of their mean size), and by at most 0.03."], "outcome": "The top is a saddle that was converged on DFT's forces, with a negative curvature along its mode. DFT relaxations from its two sides gave the structures before and after it. Those could stop at 0.05 eV/Å, so either may be a shelf and no true minimum.", "top_above_the_reactants_eV": {"rev-vdW-DF2": 0.24, "r²SCAN+rVV10": 0.16, "optB88-vdW": 0.36, "RPBE": 0.43, "range": "0.27 eV, 91% of their mean size (0.20 eV without RPBE)"}, "top_above_the_free_molecule_eV": {"rev-vdW-DF2": -0.7, "r²SCAN+rVV10": -1.09, "optB88-vdW": -0.82, "RPBE": 1.13, "range": "2.22 eV, 237% of their mean size (0.39 eV without RPBE)", "signs": "differ, but only by RPBE's"}, "reaction_energy_eV": {"rev-vdW-DF2": -1.87, "r²SCAN+rVV10": -2.17, "optB88-vdW": -1.62, "RPBE": -1.73, "range": "0.55 eV, 30% of their mean size (0.55 eV without RPBE)", "signs": "agree"}, "rates": {"about": "By transition-state theory, at kT/h over the highest in free energy of the top and the two sides, with no tunnelling, diffusion or count of equivalent paths. Where two fragments meet, a constant is per site, and is to be multiplied by both coverages. The adsorbate's atoms vibrate harmonically on a rigid slab, with imaginary modes and those under 50 cm⁻¹ raised to that, which understates the entropy of what is loosely bound.", "°C": [200, 300, 400], "forward": {"rev-vdW-DF2_zero_point_change_to_the_top_eV": -0.06, "rev-vdW-DF2_prefactor_over_the_top_at_300_°C_per_s": "4.9e+12", "log10_rate_constant_per_s": {"rev-vdW-DF2": [10.7, 11.1, 11.3], "r²SCAN+rVV10": [11.6, 11.8, 12.0], "optB88-vdW": [9.5, 10.1, 10.5], "RPBE": [8.7, 9.4, 9.9], "range": [2.9, 2.4, 2.1], "range_without_RPBE": [2.1, 1.7, 1.5]}}, "backward": {"rev-vdW-DF2_zero_point_change_to_the_top_eV": -0.02, "rev-vdW-DF2_prefactor_over_the_top_at_300_°C_per_s": "5.7e+11", "log10_rate_constant_per_s": {"rev-vdW-DF2": [-10.5, -6.6, -3.9], "r²SCAN+rVV10": [-12.8, -8.5, -5.5], "optB88-vdW": [-9.1, -5.4, -2.8], "RPBE": [-11.1, -7.1, -4.3], "range": [3.7, 3.1, 2.7], "range_without_RPBE": [3.7, 3.1, 2.7]}}, "from_the_gas": {"about": "Of an ideal gas that is trapped at every collision, and then either leaves or takes this step, on 15 sites a nm².", "collisions_per_site_and_s_at_10_Pa": [3500.0, 3100.0, 2900.0], "log10_chance_per_collision": {"rev-vdW-DF2": [0.0, -0.5, -1.1], "r²SCAN+rVV10": [0.0, 0.0, 0.0], "optB88-vdW": [0.0, -0.1, -0.4], "RPBE": [-18.6, -16.4, -14.8], "range": [18.6, 16.4, 14.8], "range_without_RPBE": [0.0, 0.5, 1.1]}}}, "in_rev-vdW-DF2": {"apart": {"IrH(PF3)4*": "Ir to 1 Si; P to 1 Si", "IrH(PF3)3*": "Ir to 2 Ir and 2 Si; H to 1 Ir", "PF3*": "P to 1 Ir"}, "along_the_path": {"before": {"eV_against_the_top_on_the_structures_mesh": -0.03, "parting_Ir1–P11_Å": 2.64, "bonded": "Ir to 1 Ir and 1 Si; P to 1 Si; H to 1 Ir"}, "top": {"eV_against_the_top_on_the_structures_mesh": 0.0, "parting_Ir1–P11_Å": 2.98, "bonded": "Ir to 1 Ir and 1 Si; P to 1 Si; H to 1 Ir"}, "after": {"eV_against_the_top_on_the_structures_mesh": -0.41, "parting_Ir1–P11_Å": 4.12, "bonded": "Ir to 1 Ir and 1 Si; P to 1 Si; H to 1 Ir"}}, "at_the_top": {"bonds_to_the_slab_Å": {"Ir1–Si(s)": [2.49], "Ir1–Ir(s)": [3.02], "P11–Si(s)": [2.37], "H18–Ir(s)": [1.79]}, "own_bonds_Å": {"Ir1–P3": 2.21, "F2–P3": 1.57, "P3–F4": 1.57, "P3–F5": 1.58, "Ir1–P7": 2.25, "F6–P7": 1.58, "P7–F8": 1.58, "P7–F9": 1.58, "F10–P11": 1.59, "P11–F12": 1.62, "P11–F13": 1.6, "Ir1–P15": 2.26, "F14–P15": 1.58, "P15–F16": 1.57, "P15–F17": 1.57, "Ir1–H18": 1.85}, "bader_charge_e": -0.61, "bader_charges_e": {"Ir1": -0.33, "F2": -0.8, "P3": 2.49, "F4": -0.78, "F5": -0.8, "F6": -0.81, "P7": 2.46, "F8": -0.81, "F9": -0.79, "F10": -0.79, "P11": 2.0, "F12": -0.79, "F13": -0.8, "F14": -0.79, "P15": 2.45, "F16": -0.79, "F17": -0.78}, "work_function_eV": {"clean": 4.95, "with_it": 5.21}, "d_band_centre_of_the_bonded_atoms_when_clean_eV": -2.14, "largest_move_of_a_slab_atom_Å": 0.23, "wavenumbers_cm-1": "44i 19 21 26 34 48 51 58 65 73 75 77 97 102 105 138 165 178 181 196 198 204 210 213 227 235 256 314 325 347 353 359 365 371 386 416 475 479 484 504 696 730 782 790 804 807 825 837 842 847 849 875 1007 1303", "structure_Å": "Ir1 0.00 0.00 2.30; F2 3.16 -0.84 2.92; P3 1.96 0.09 3.33; F4 2.02 -0.12 4.88; F5 2.72 1.46 3.26; F6 0.44 3.36 2.33; P7 -0.46 2.14 2.77; F8 -1.89 2.80 2.58; F9 -0.36 2.40 4.33; F10 -0.64 -3.78 2.98; P11 0.57 -2.93 2.39; F12 1.15 -2.57 3.87; F13 1.72 -4.03 2.23; F14 -2.61 0.31 4.26; P15 -1.61 -0.77 3.68; F16 -2.69 -1.78 3.13; F17 -1.27 -1.49 5.04; H18 -1.38 -0.38 1.13; Ir(s) -0.79 -0.73 -0.52; Si(s) 1.26 0.40 0.19; Si(s) 0.01 -2.92 0.10"}}, "notes": ["In RPBE the reactant lies above the free molecule at this structure, so that method's rates here mean little."], "run_times": ["a search for a fragment's poses with the learned potential PET-MAD (114 atoms): 1,962 s on 16 vCPUs (AMD EPYC).", "a search for a step's saddles with the learned potential PET-MAD, 2 runs (114 atoms): 1,865 to 2,598 s each on 16 vCPUs (Intel Xeon).", "rev-vdW-DF2 search for a saddle and its ends in our DFT code, with the learned potential PET-MAD choosing the steps, 5 runs (114 atoms): 958 to 7,083 s each on 16 vCPUs (AMD EPYC, Intel Xeon).", "rev-vdW-DF2 relaxation of a slab in our DFT code (96 atoms): 55 s on 16 vCPUs (AMD EPYC).", "rev-vdW-DF2 single point on a slab in our DFT code, with a search for lower electronic states, 3 runs (96 to 114 atoms): 26 to 303 s each on 16 vCPUs (AMD EPYC).", "r²SCAN+rVV10 single point on a slab in our DFT code, with a search for lower electronic states, 2 runs (96 to 114 atoms): 161 to 702 s each on 16 vCPUs (AMD EPYC, Intel Xeon).", "optB88-vdW single point on a slab in our DFT code, with a search for lower electronic states, 2 runs (96 to 114 atoms): 31 to 51 s each on 16 vCPUs (AMD EPYC).", "RPBE single point on a slab in our DFT code, with a search for lower electronic states, 2 runs (96 to 114 atoms): 26 to 185 s each on 16 vCPUs (AMD EPYC, Intel Xeon).", "searches for saddles and their ends with a learned potential, and not DFT (114 atoms): 27 s on one shared H100.", "rev-vdW-DF2 relaxation of a held top in our DFT code, with the learned potential PET-MAD choosing the steps (114 atoms): 177 s on 16 vCPUs (Intel Xeon).", "rev-vdW-DF2 force constants of an adsorbate by finite differences in our DFT code, 3 runs (114 atoms): 749 to 1,939 s each on 16 vCPUs (AMD EPYC, Intel Xeon)."]}